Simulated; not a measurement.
{"molecule": "In(C5Me5)Me2", "what": "The cross section and rate for the ionisation of dimethyl(pentamethylcyclopentadienyl)indium by electrons, with its polarisability, in the gas", "formula": "C12H21In", "ligands": {"C5Me5": "pentamethylcyclopentadienyl", "Me": "methyl"}, "about": "Each species is calculated as one molecule in vacuum, in its lowest form found. Molecules are chosen to fill series, and some have never been made.", "series": ["The ions of M(C5Me5)Me2, in the gas", "The ions of InMe2X, in the gas", "The ions of In(C5Me5)Meₙ, in the gas"], "method": {"structure": "The lowest form found of the neutral, a singlet, from starts that the learned potential OrbMol-v2 proposed. It was relaxed in ωB97X-D3(BJ), in PySCF.", "cross_section": "The binary-encounter-Bethe (BEB) model of Kim and Rudd (Phys. Rev. A 50, 3954), a formula with no fitted constant, on the binding and kinetic energies of Hartree–Fock orbitals from PySCF 2.15.1. Those are in def2-TZVP. The level with the largest share (100%) of the orbital that ωB97X-D3(BJ)'s ion lacks is moved to ωB97M-V's vertical ionisation energy, as is any that lies above that, and the others keep Hartree–Fock's energies, which are often too deep. The rates depend strongly on those levels, so they're rougher than the peak. It's the total over all the ions that a collision gives, but leaves out excitation followed by autoionisation. Orbitals of like energies are listed together. Atoms beyond Ne have that basis uncontracted, and SBKJC core potentials, after Huo and Kim (Chem. Phys. Lett. 319, 576). Ionisation from those cores is left out.", "on_G₀W₀'s_levels": "The same sum, on ωB97X-D3(BJ)'s orbitals in that basis, with their binding energies from PySCF's G₀W₀ (density-fitted, by analytic continuation), and with no level moved. Each estimates a band of the photoelectron spectrum, without spin–orbit coupling, though beyond about 20 eV a real band often breaks up into satellites. Levels that DFT puts deeper than 40 eV only keep DFT's energies, and are marked so. A level's make-up is Löwdin's, in the free atoms' orbitals.", "dipole_and_polarisability": "ωB97M-V without its VV10 term, in PySCF, with all electrons in x2c-TZVPPall and diffuse functions. The polarisability is the electronic part alone, from the dipole in small static fields."}, "checks_against_measurements": ["On 13 measured peak cross sections of main-group molecules (etchants, CO2 and halides of Si, Ga, Ge and Sn), BEB on Hartree–Fock's levels is off by a mean of 1.54 Å² (20.6%), and it misses the limits that were set beforehand (20% in values, 50% in their differences, and 85% of those with the right sign). Its mean signed error is -9.8%, and its largest is 3.71 Å². Its differences between related molecules are 38% off, and 10 of the 11 that are clearly not zero have the right sign. On those 13, BEB on G₀W₀'s levels is off by 22.7%, and misses the limits too. On 7 more (alcohols, oxides of nitrogen and C2H2), which are too few to judge, the two are off by 12.5% and 20.6%, or 16.1% and 19.5% with a rough value for SiMe4.", "The rates, and the cross sections away from the peak, aren't checked.", "On 240 measured photoelectron bands up to 20 eV, of 50 small closed-shell molecules with no metal (matched in order), G₀W₀ is off by a mean of 0.24 eV (1.6%) and at most 1.0 eV, which passes the limit of 3% that was set beforehand. On 58 measured first bands of closed shells, many with heavy atoms, G₀W₀ is off by a mean of 0.15 eV (1.3%) and at most 0.5 eV, which passes the limit of 3% that was set beforehand. Radicals' aren't checked.", "On 16 measured polarisabilities (of hydrides, halides, three metallocenes and OsO4), ωB97M-V is off by a mean of 0.31 Å³ (3.6%), which passes the limit of 6% that was set beforehand, as do its trends. It had no case like this one, so this counts as unchecked."], "vertical_ionisation_energy_eV": {"ωB97M-V": 7.02, "PBE0-D3(BJ)": 6.89, "r²SCAN-D4": 6.8, "B2GP-PLYP-D3(BJ)": 7.03}, "Hartree–Fock_orbitals_[binding_eV,kinetic_eV,electrons]": [[7.4, 32.0, 4, "moved to the ionisation energy"], [9.9, 31.2, 2], [11.4, 29.1, 2], [12.5, 38.3, 4], [13.1, 34.1, 2], [13.6, 39.2, 2], [13.9, 29.8, 4], [14.4, 26.5, 8], [14.7, 26.7, 6], [15.0, 25.8, 2], [15.4, 24.4, 4], [15.7, 30.1, 4], [16.6, 31.8, 2], [16.7, 22.7, 2], [18.6, 34.3, 4], [22.5, 41.4, 4], [24.4, 41.6, 4], [25.7, 36.5, 4], [26.2, 38.9, 2], [27.2, 120.7, 2], [27.4, 109.3, 8], [28.2, 48.2, 4], [31.6, 37.9, 2], [96.7, 89.6, 6], [143.9, 59.7, 2], [305.1, 435.9, 24]], "BEB_cross_section_Å²": {"8 eV": 0.607, "10 eV": 1.85, "12 eV": 3.23, "15 eV": 5.96, "20 eV": 13.4, "30 eV": 24.0, "50 eV": 33.0, "70 eV": 34.8, "100 eV": 33.7, "200 eV": 26.7, "500 eV": 15.7, "1000 eV": 9.56}, "its_peak": {"eV": 73, "Å²": 34.8}, "BEB_rate_coefficient_for_Maxwellian_electrons_m³_per_s": {"kT = 2 eV": {"value": 2.1e-15, "with_the_methods'_highest_and_lowest_ionisation_energies": [2.1e-15, 2.4e-15]}, "kT = 3 eV": {"value": 1.1e-14, "with_the_methods'_highest_and_lowest_ionisation_energies": [1.1e-14, 1.2e-14]}, "kT = 5 eV": {"value": 5.5e-14, "with_the_methods'_highest_and_lowest_ionisation_energies": [5.5e-14, 5.8e-14]}, "kT = 10 eV": {"value": 2.5e-13, "with_the_methods'_highest_and_lowest_ionisation_energies": [2.5e-13, 2.6e-13]}}, "on_G₀W₀'s_levels": {"G₀W₀_levels_[binding_eV,kinetic_eV,electrons,make-up]": [[7.3, 33.9, 4, "83% C 2p"], [9.3, 32.5, 2, "77% C 2p"], [10.5, 30.5, 2, "75% C 2p"], [11.3, 39.2, 4, "82% C 2p"], [12.0, 39.4, 4, "84% C 2p"], [12.8, 28.5, 2, "61% C 2p, 24% H 1s"], [13.3, 28.6, 4, "60% C 2p, 38% H 1s"], [13.5, 27.4, 8, "60% C 2p, 37% H 1s"], [13.8, 26.6, 6, "60% C 2p, 36% H 1s"], [14.3, 24.8, 4, "65% C 2p, 30% H 1s"], [14.4, 31.3, 4, "65% C 2p, 25% H 1s"], [14.9, 32.6, 2, "76% C 2p"], [15.0, 22.9, 2, "75% C 2p"], [16.5, 34.2, 4, "70% C 2p"], [19.5, 42.8, 4, "40% C 2s, 35% C 2p"], [21.3, 46.7, 4, "43% C 2s, 35% H 1s"], [22.4, 39.3, 4, "44% C 2s, 27% H 1s"], [22.7, 44.5, 2, "49% C 2s, 27% H 1s"], [23.5, 105.9, 8, "84% In 4d"], [23.5, 118.9, 2, "97% In 4d"], [24.0, 43.3, 4, "55% C 2s, 21% C 2p"], [26.3, 38.4, 2, "69% C 2s, 20% C 2p"], [84.5, 89.8, 6, "100% In 4p", "DFT's"], [127.7, 60.5, 2, "98% In 4s", "DFT's"], [279.2, 435.5, 24, "99% C 1s", "DFT's"]], "BEB_cross_section_Å²": {"8 eV": 0.405, "10 eV": 1.62, "12 eV": 3.21, "15 eV": 7.27, "20 eV": 16.1, "30 eV": 28.3, "50 eV": 37.7, "70 eV": 39.4, "100 eV": 38.0, "200 eV": 29.8, "500 eV": 17.4, "1000 eV": 10.6}, "its_peak": {"eV": 70, "Å²": 39.4}, "BEB_rate_coefficient_for_Maxwellian_electrons_m³_per_s": {"kT = 2 eV": 2e-15, "kT = 3 eV": 1.2e-14, "kT = 5 eV": 6.3e-14, "kT = 10 eV": 2.9e-13}, "agreement": "Its first level, at 7.19 eV, is 2% above ωB97M-V's vertical ionisation energy without its spin–orbit shift. Its peak is 13% above that on Hartree–Fock's levels, and its rate at kT = 3 eV is 7% above theirs."}, "in_ωB97M-V": {"dipole_moment_D": 0.86, "mean_polarisability_Å³": 27.1}, "atoms_in_ωB97X-D3(BJ)_Å": "In 0.000 0.000 0.000; C -1.206 -0.852 3.603; C -0.245 -1.336 2.552; C -0.361 -2.558 1.850; C -1.500 -3.532 1.987; C 0.698 -2.656 0.922; C 0.906 -3.793 -0.042; C 1.509 -1.483 1.031; C 2.922 -1.318 0.525; C 0.909 -0.645 2.075; C 1.621 0.500 2.754; H -2.246 -0.848 3.234; H -0.966 0.168 3.938; H -1.185 -1.505 4.493; H -2.371 -3.245 1.370; H -1.202 -4.546 1.676; H -1.849 -3.597 3.030; H 0.012 -3.973 -0.662; H 1.750 -3.602 -0.721; H 1.121 -4.734 0.492; H 3.189 -0.259 0.385; H 3.073 -1.824 -0.441; H 3.650 -1.744 1.238; H 0.918 1.166 3.276; H 2.342 0.128 3.503; H 2.187 1.117 2.039; C 1.030 1.748 -0.713; H 0.545 2.164 -1.609; H 1.035 2.526 0.067; H 2.076 1.511 -0.960; C -1.911 -0.805 -0.500; H -1.801 -1.847 -0.833; H -2.394 -0.223 -1.299; H -2.560 -0.798 0.388", "run_times": ["ωB97X-D3(BJ) relaxations of a neutral species, with its vibrations, and its single points in four functionals and with spin–orbit coupling, and its ions at that structure, its Hartree–Fock orbitals and its dipole in small fields, in PySCF (34 atoms): 3,352 s on 16 vCPUs (AMD EPYC).", "ωB97X-D3(BJ) single points of a neutral and its cation, with the neutral's Hartree–Fock orbitals and G0W0 levels, in PySCF (34 atoms): 468 s on 32 vCPUs (Intel Xeon)."]}